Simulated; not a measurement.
{"formula": "Rb4TlZn3F12", "space_group": "Im-3m", "property": "relaxed structure and formation energy", "method": {"name": "r²SCAN", "program": "dft", "known_error": "On oxides and halides in our tests, it missed measured formation enthalpies by 0.07 eV per atom and volumes by 1% on average. Its competing phases and elements may have used any of our builds. Put on one zero, their energies agreed within 0.13 meV per atom in nine of ten, but about one magnetic run in fifty ended in another state."}, "notes": ["A learned potential took the relaxation's first steps, and DFT finished it. No distortion of lower symmetry was looked for, except any that an order of spins or orbitals brings, so the crystal may be unstable against one.", "The values with spin–orbit coupling rest on a further run, with no atom moved and the spins started along c. All the others leave it out.", "The hull is built from a list of measured and predicted phases of these elements, in the same method. Most of those were relaxed by a learned potential and then loosely by DFT, which in a few left the potential's cell as it was.", "Without spin–orbit coupling, which lowers free atoms of Tl, Pb, Bi and Po, the cohesive energy is too high.", "A label such as F1 counts that element's sites, in the structure's order.", "The formation energy is relative to bcc Rb, hcp Tl, hcp Zn and F₂ molecules.", "Our list of phases has no other structure of this formula, so none was compared.", "r²SCAN can choose the wrong magnetic order, or give one to a crystal that really has none."], "caution": "Some of these results are doubtful; see the notes after them.", "values": {"formation_energy_eV_per_atom": -2.665, "energy_above_hull_meV_per_atom": 56, "cohesive_energy_eV_per_atom": 3.67, "band_gap_eV": 0.49, "density_g_per_cm3": 5.24, "volume_Å3_per_atom": 15.39, "magnetic_order": "antiferromagnetic", "kind_of_order_is_decided_in_this_method": true, "net_moment_μB_per_formula_unit": 0.0, "formation_energy_with_spin_orbit_eV_per_atom": -2.657, "band_gap_with_spin_orbit_eV": 0.48, "dimensions_of_bonding": 3, "is_polar": false, "nearest_neighbours_Å": {"Zn–F": 1.93, "Tl–F": 2.32, "Rb–F": 3.01}, "neighbours": {"Rb": "12 F at 3.01 Å [RbF₁₂ cuboctahedron]", "Tl": "6 F at 2.32 Å [TlF₆ octahedron]", "Zn": "6 F (2 at 1.93 and 4 at 2.13 Å) [ZnF₆ octahedron]", "F1": "2 Zn at 2.13 Å (180° apart) and 4 Rb at 3.01 Å", "F2": "1 Zn at 1.93 Å, 1 Tl at 2.32 Å (Zn–F–Tl 180°) and 4 Rb at 3.01 Å"}, "shortest_distances_of_other_pairs_Å": {"Rb–Tl": 3.68, "Rb–Zn": 3.68}, "lowest_mixture_of_other_formulas": [{"formula": "RbZnF3", "space_group": "Pm-3m", "share_of_atoms": 0.75, "formation_energy_eV_per_atom": -2.817, "structure_is_by_analogy": true}, {"formula": "Rb2TlF5", "space_group": "Pnma", "share_of_atoms": 0.2, "formation_energy_eV_per_atom": -2.572, "structure_is_from": "Alexandria"}, {"formula": "TlF", "space_group": "Pbcm", "share_of_atoms": 0.05, "formation_energy_eV_per_atom": -1.882, "structure_is_from": "the Materials Project"}], "energy_above_that_mixture_meV_per_atom": 56}, "structure": {"cell": {"a": 8.507}, "sites": [["Rb", "8c", 0.25, 0.25, 0.25], ["Tl", "2a", 0, 0, 0], ["Zn", "6b", 0, 0.5, 0.5], ["F", "12d", 0.25, 0, 0.5], ["F", "12e", 0.2726, 0, 0]], "relaxed_in": "r²SCAN", "before_relaxation": {"source": "a calculated one from the Alexandria database", "space_group": "Im-3m", "cell": {"a": 8.668}, "sites": [["Rb", "8c", 0.25, 0.25, 0.25], ["Tl", "2a", 0, 0, 0], ["Zn", "6b", 0, 0.5, 0.5], ["F", "12d", 0.25, 0, 0.5], ["F", "12e", 0.272, 0, 0]]}}, "notes_on_the_results": {"notes": ["Through its 6 F, Tl shares corners with 6 Zn. Through its 6 F, Zn shares corners with 2 Tl and 4 Zn (Zn–F–Zn 180°). That count leaves out Rb.", "Whether the band gap is direct is left open, since the calculated cell, of 40 atoms, is nearly 8 copies of a smaller one, whose bands it folds together.", "Spin–orbit coupling changes the gap by at most a third, and on average narrows the direct gaps by under a third of the least one, so the bands are taken not to be inverted by it. Its band edges weren't searched for again with spin–orbit coupling, so its gap with that may be too wide.", "In r²SCAN, a gap as narrow as this crystal's is often half the real one, or less.", "By the formula's charges, its Tl has a partly filled s shell, so in the real crystal those ions may split into two valences, and have no moments. In our tests the lowest forms of BaBiO₃, SrBiO₃ and BiO₂ had two Bi sites and no moments."]}, "run_times": {"relaxation_and_ground_state": ["The learned potential PET-MAD, first guess at the structure, which DFT may not use (20 atoms): 13 s on 4 vCPUs (Intel Xeon).", "r²SCAN single point, 3 runs (20 atoms): from 9 s (4×4×4 k-mesh, light settings) to 12 s (3×3×3 k-mesh, spin-polarised) on 4 vCPUs (Intel Xeon), summing to 32 s.", "r²SCAN single point, 4 runs (spin-polarised): from 10 s (20 atoms, 7×7×7 k-mesh) to 18 s (40 atoms, 54 k-points) on 16 vCPUs (Intel Xeon), summing to 53 s.", "r²SCAN relaxation (20 atoms, 5×5×5 k-mesh, spin-polarised, 5 steps): 8 s on 16 vCPUs (Intel Xeon).", "r²SCAN single point with band energies, 3 runs (40 atoms, spin-polarised): from 12 s (3×3×3 k-mesh, bands at 9 k-points) to 25 s (54 k-points, bands at 6 k-points) on 16 vCPUs (Intel Xeon), summing to 60 s.", "r²SCAN+SOC single point with band energies (40 atoms, 3×3×3 k-mesh, bands at 9 k-points): 48 s on 16 vCPUs (Intel Xeon).", "Together these used 48 vCPU-minutes."]}}